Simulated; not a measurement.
{"subject": "Diffusion of Ti along the Σ3 (110) twist boundary of W (bcc)", "series": ["Solutes and the host's own atoms diffusing along the Σ3 (110) twist boundary of W (bcc), in which the moving element changes", "Diffusion of Ti along grain boundaries of W (bcc), in which the boundary changes", "Diffusion of Ti along the Σ3 (110) twist boundary of metals, in which the host changes"], "method": "Plane-wave PAW r²SCAN, at a cutoff of 360 eV, with no spin–orbit coupling, zero-point energy, tunnelling or entropy. The periodic cell has 156 sites and one defect, 9.5 Å from its images. Its size is fixed, as are the atoms at its second boundary, 15.9 Å away on one side and 13.4 Å on the other side. The perfect crystal's cell has 128 sites, and meshes that are about as dense. A learned potential proposed the defect's forms and the hops between them, some of several atoms at once, within about 4.5 Å of the boundary. An optimiser of ours then relaxed on r²SCAN's forces the forms that might be lowest, and the forms and saddles of the lowest routes, aiming at 0.03 eV/Å, on 4 k-points and with a Gaussian smearing of 0.25 eV. Those runs had no spin. It passed by those of the host's hops that the potential, corrected by the case's DFT results, put about 0.3 eV or more under their route's top. Hops in which atoms pass from site to site in a ring round the cell were left out. Each relaxed hop was traced from end to end, in steps that move no atom by more than about 1 Å, so a short one may have no points but its ends and its top. No frequencies were calculated. Each energy is a single point on 25 k-points, with a search for lower electronic states, extrapolated from a smearing of 0.15 eV. There the program solves a few k-points and interpolates to the rest, and the search's trials take a coarser mesh. The other methods are such single points on r²SCAN's deciding structures, on 25 k-points, scaled to their own volume of W: PBEsol (330 eV, lengths × 0.9952) and RPBE (330 eV, lengths × 1.0091). Lengths, charges and moments are r²SCAN's. A route is a chain of hops that carries Ti on without end, at least partly along the named direction, and its migration barrier is its highest point over that defect's lowest form. A guest and its vacancy or extra atom travel together, within about half the cell's width, so routes on which they part are left out. Each activation energy counts from the lowest state in its own cell, so where the boundary binds the mover it can have a higher one than the crystal and still carry more. An activation energy adds the cost of forming that defect from the lowest state of Ti in the same cell, with the host's atoms taken from or given to the perfect crystal.", "known_errors": "In random cases without a gap, a second search, twice as hard and on another potential, changed the easiest direction's value by 0.03 eV on average (2% of the mean value), and by over 0.1 eV in 4 of 32, and the other direction's by 0.02 eV on average (1% of the mean value), and by over 0.1 eV in 3 of 32. In tests, mostly of metals' grain boundaries, a new search in a cell of about twice the area changed the easiest direction's value by 0.15 eV on average (8% of the mean value), and by over 0.1 eV in 7 of 12, and the other direction's by 0.13 eV on average (6% of the mean value), and by over 0.1 eV in 3 of 11. One ordered boundary or interface at 0 K isn't a real one, which is more disordered and has many routes.", "lab_check": "This sort missed its lab check, of activation energies in metals. Differences between guests in one metal were off by 0.41 eV, or 148% of their measured size. Differences between metals' self-diffusion were off by 0.50 eV, or 54% of their measured size. Most guests' measurements are of the triple product, which includes segregation, and were compared with the route's top over the guest in the perfect crystal. The median of three of our higher-energy boundaries stood for a polycrystal. Each was taken in its easiest direction, though a real polycrystal needs the harder ones too.", "clean_boundary": {"method": "r²SCAN", "crystal": "bcc", "sigma": 3, "disorientation_deg": 60.0, "energy_J_m2": 0.885, "excess_volume_A": 0.08, "work_of_separation_J_m2": 6.17, "roomiest_hole_radius_A": 1.96, "roomiest_hole_radius_in_the_bulk_A": 1.77, "repeat_in_coincidence_cells": 1, "found_by": "A search of 3,055 trials on interatomic potentials, ranked by the learned PET-MAD, varied the grains' slide, the boundary's number of atoms and its repeat, at the crystal's composition. r²SCAN relaxed the lowest candidates, and this is the lowest of those that ended soundly, or the simplest that ties with it."}, "in_the_perfect_crystal": [{"defect": "Ti on a site", "searched": {"PET-MAD": {"starts": 5, "forms": 1}, "r²SCAN": {"forms": 1}}, "forms": [{"form": "A", "Ti": {"neighbours_A": {"W": [2.75, 2.75, 2.75, 2.75, 2.75, 2.75, 2.75, 2.75, 3.16, 3.16, 3.16, 3.16, 3.16, 3.16]}, "next_atom_beyond_those_A": 4.48, "Voronoi_volume_A3": 16.0, "from_the_nearest_W_site_A": 0.0, "Bader_charge_e": 1.28}, "over_the_lowest_form_eV": {"r²SCAN": 0.0}}], "lowest_form_over_the_lowest_state_of_Ti_here_eV": {"r²SCAN": 0.0, "PBEsol": 0.0, "RPBE": 0.0}}, {"defect": "Ti in place of W, with one W vacancy", "searched": {"PET-MAD": {"starts": 25, "forms": 5, "paths": 15}, "r²SCAN": {"forms": 4, "paths": 2, "further_tops_looked_at": 1}}, "forms": [{"form": "A", "Ti": {"neighbours_A": {"W": [2.75, 2.75, 2.75, 2.75, 2.75, 2.75, 2.76, 2.77, 3.16, 3.16, 3.16, 3.16, 3.16, 3.17]}, "next_atom_beyond_those_A": 4.48, "Voronoi_volume_A3": 16.0, "from_the_nearest_W_site_A": 0.0, "Bader_charge_e": 1.28}, "emptiest_W_site_before_it_was_emptied": {"neighbours_A": {"W": [2.74, 2.74, 2.74, 2.74, 2.74, 2.74, 2.74, 2.74, 3.17, 3.17, 3.17, 3.17, 3.17, 3.17]}, "next_atom_beyond_those_A": 4.48, "Voronoi_volume_A3": 15.9}, "nearest_atom_to_that_site_now_A": 2.71, "Ti_to_that_A": 5.25, "over_the_lowest_form_eV": {"r²SCAN": 0.0}}, {"form": "B", "Ti": {"neighbours_A": {"W": [2.75, 2.75, 2.75, 2.75, 2.76, 2.76, 2.76, 2.76, 3.15, 3.15, 3.15, 3.15, 3.16, 3.17]}, "next_atom_beyond_those_A": 4.47, "Voronoi_volume_A3": 16.0, "from_the_nearest_W_site_A": 0.01, "Bader_charge_e": 1.28}, "emptiest_W_site_before_it_was_emptied": {"neighbours_A": {"W": [2.74, 2.74, 2.74, 2.74, 2.74, 2.74, 2.74, 2.74, 3.17, 3.17, 3.17, 3.17, 3.17, 3.17]}, "next_atom_beyond_those_A": 4.48, "Voronoi_volume_A3": 15.9}, "nearest_atom_to_that_site_now_A": 2.71, "Ti_to_that_A": 4.47, "over_the_lowest_form_eV": {"r²SCAN": 0.03}}, {"form": "C", "Ti": {"neighbours_A": {"W": [2.75, 2.75, 2.75, 2.75, 2.75, 2.75, 2.75, 2.79, 3.16, 3.16, 3.16, 3.16, 3.16, 3.16]}, "next_atom_beyond_those_A": 4.48, "Voronoi_volume_A3": 16.0, "from_the_nearest_W_site_A": 0.0, "Bader_charge_e": 1.27}, "emptiest_W_site_before_it_was_emptied": {"neighbours_A": {"W": [2.74, 2.74, 2.74, 2.74, 2.74, 2.74, 2.74, 2.74, 3.17, 3.17, 3.17, 3.17, 3.17, 3.17]}, "next_atom_beyond_those_A": 4.48, "Voronoi_volume_A3": 15.9}, "nearest_atom_to_that_site_now_A": 2.7, "Ti_to_that_A": 5.49, "over_the_lowest_form_eV": {"r²SCAN": 0.1}}, {"form": "D", "Ti": {"neighbours_A": {"W": [2.73, 2.73, 2.73, 2.77, 2.77, 2.78, 2.84, 3.09, 3.09, 3.09, 3.21, 3.21, 3.21]}, "next_atom_beyond_those_A": 4.37, "Voronoi_volume_A3": 17.8, "from_the_nearest_W_site_A": 0.1, "Bader_charge_e": 1.3}, "emptiest_W_site_before_it_was_emptied": {"neighbours_A": {"W": [2.74, 2.74, 2.74, 2.74, 2.74, 2.74, 2.74, 2.74, 3.17, 3.17, 3.17, 3.17, 3.17, 3.17]}, "next_atom_beyond_those_A": 4.48, "Voronoi_volume_A3": 15.9}, "nearest_atom_to_that_site_now_A": 2.64, "Ti_to_that_A": 2.64, "over_the_lowest_form_eV": {"r²SCAN": 0.11}}], "lowest_form_over_the_lowest_state_of_Ti_here_eV": {"r²SCAN": 3.6, "PBEsol": 3.44, "RPBE": 3.23}, "main_hops": [{"hop": 1, "between_forms": ["D", "D"], "atoms_that_move_A": [["Ti", 2.54]], "Ti_at_the_top": {"neighbours_A": {"W": [2.69, 2.69, 2.69, 2.69, 2.69, 2.69]}, "next_atom_beyond_those_A": 3.4, "Voronoi_volume_A3": 19.8, "Bader_charge_e": 1.25}, "top_over_its_two_ends_eV": {"r²SCAN": [1.26, 1.26]}, "top_over_the_lowest_form_eV": {"r²SCAN": 1.38}}, {"hop": 2, "between_forms": ["D", "B"], "atoms_that_move_A": [["W", 2.67]], "W_at_the_top": {"neighbours_A": {"W": [2.67, 2.67, 2.67, 2.69, 2.7, 2.7]}, "next_atom_beyond_those_A": 3.26, "Voronoi_volume_A3": 19.5, "Bader_charge_e": 0.07}, "top_over_its_two_ends_eV": {"r²SCAN": [1.85, 1.94]}, "top_over_the_lowest_form_eV": {"r²SCAN": 1.97}}], "lowest_route_in_any_direction": {"hops_in_a_repeat": 7, "repeat_A": 2.74, "highest_hop": 2, "migration_barrier_eV": {"r²SCAN": 1.97, "PBEsol": 1.85, "RPBE": 1.75}}}, {"defect": "Ti as an interstitial, or on a site beside an interstitial W atom", "not_calculated": "The learned potential put this defect's forms, and any routes that it found, over 1 eV above another's."}], "at_the_boundary": [{"defect": "Ti on a site", "searched": {"PET-MAD": {"starts": 28, "forms": 12}, "r²SCAN": {"forms": 12}}, "forms": [{"form": "A", "Ti": {"height_A": 3.5, "neighbours_A": {"W": [2.74, 2.74, 2.74, 2.74, 2.75, 2.75, 2.76, 2.76, 3.13, 3.13, 3.15, 3.15, 3.16, 3.16]}, "next_atom_beyond_those_A": 4.46, "Voronoi_volume_A3": 15.9, "from_the_nearest_W_site_A": 0.01, "Bader_charge_e": 1.28}, "over_the_lowest_form_eV": {"r²SCAN": 0.0}}, {"form": "B", "Ti": {"height_A": 3.34, "neighbours_A": {"W": [2.74, 2.74, 2.74, 2.74, 2.75, 2.76, 2.76, 2.76, 3.13, 3.13, 3.15, 3.15, 3.16, 3.16]}, "next_atom_beyond_those_A": 4.47, "Voronoi_volume_A3": 15.9, "from_the_nearest_W_site_A": 0.01, "Bader_charge_e": 1.28}, "over_the_lowest_form_eV": {"r²SCAN": 0.01}}, {"form": "C", "Ti": {"height_A": 1.19, "neighbours_A": {"W": [2.76, 2.76, 2.77, 2.77, 2.79, 2.79, 2.79, 2.8, 3.16, 3.16, 3.19, 3.19, 3.2, 3.2]}, "next_atom_beyond_those_A": 4.48, "Voronoi_volume_A3": 16.5, "from_the_nearest_W_site_A": 0.0, "Bader_charge_e": 1.29}, "over_the_lowest_form_eV": {"r²SCAN": 0.05}}], "lowest_form_over_the_lowest_state_of_Ti_here_eV": {"r²SCAN": 0.0, "PBEsol": 0.0, "RPBE": 0.0}}, {"defect": "Ti in place of W, with one W vacancy", "searched": {"PET-MAD": {"starts": 292, "forms": 285, "paths": 555}, "r²SCAN": {"forms": 44, "paths": 16, "further_tops_looked_at": 6}}, "forms": [{"form": "A", "Ti": {"height_A": 1.1, "neighbours_A": {"W": [2.68, 2.68, 2.69, 2.82, 2.85, 2.89, 2.99, 3.01, 3.04, 3.07, 3.28, 3.28]}, "next_atom_beyond_those_A": 3.59, "Voronoi_volume_A3": 18.4, "from_the_nearest_W_site_A": 0.24, "Bader_charge_e": 1.28}, "emptiest_W_site_before_it_was_emptied": {"height_A": 1.12, "neighbours_A": {"W": [2.72, 2.72, 2.72, 2.73, 2.74, 2.74, 2.76, 2.8, 3.15, 3.16, 3.17, 3.17, 3.21]}, "next_atom_beyond_those_A": 3.87, "Voronoi_volume_A3": 16.1}, "nearest_atom_to_that_site_now_A": 2.51, "Ti_to_that_A": 2.51, "over_the_lowest_form_eV": {"r²SCAN": 0.0}}, {"form": "B", "Ti": {"height_A": 1.1, "neighbours_A": {"W": [2.68, 2.68, 2.69, 2.82, 2.85, 2.88, 2.98, 3.01, 3.05, 3.07, 3.28, 3.28]}, "next_atom_beyond_those_A": 3.6, "Voronoi_volume_A3": 18.4, "from_the_nearest_W_site_A": 0.23, "Bader_charge_e": 1.28}, "emptiest_W_site_before_it_was_emptied": {"height_A": 1.12, "neighbours_A": {"W": [2.72, 2.72, 2.72, 2.73, 2.74, 2.74, 2.76, 2.8, 3.15, 3.16, 3.17, 3.17, 3.21]}, "next_atom_beyond_those_A": 3.87, "Voronoi_volume_A3": 16.1}, "nearest_atom_to_that_site_now_A": 2.51, "Ti_to_that_A": 2.51, "over_the_lowest_form_eV": {"r²SCAN": 0.0}}, {"form": "C", "Ti": {"height_A": 1.1, "neighbours_A": {"W": [2.74, 2.75, 2.78, 2.78, 2.79, 2.79, 2.91, 3.08, 3.09, 3.23, 3.24, 3.24]}, "next_atom_beyond_those_A": 3.61, "Voronoi_volume_A3": 18.7, "from_the_nearest_W_site_A": 0.22, "Bader_charge_e": 1.27}, "emptiest_W_site_before_it_was_emptied": {"height_A": 1.12, "neighbours_A": {"W": [2.72, 2.72, 2.72, 2.73, 2.74, 2.74, 2.76, 2.8, 3.15, 3.16, 3.17, 3.17, 3.21]}, "next_atom_beyond_those_A": 3.87, "Voronoi_volume_A3": 16.1}, "nearest_atom_to_that_site_now_A": 2.52, "Ti_to_that_A": 2.52, "over_the_lowest_form_eV": {"r²SCAN": 0.01}}, {"form": "D", "Ti": {"height_A": 1.09, "neighbours_A": {"W": [2.69, 2.74, 2.74, 2.75, 2.83, 2.84, 2.95, 3.0, 3.03, 3.12, 3.16, 3.27]}, "next_atom_beyond_those_A": 3.7, "Voronoi_volume_A3": 18.2, "from_the_nearest_W_site_A": 0.21, "Bader_charge_e": 1.28}, "emptiest_W_site_before_it_was_emptied": {"height_A": 1.12, "neighbours_A": {"W": [2.72, 2.72, 2.72, 2.73, 2.74, 2.74, 2.76, 2.8, 3.15, 3.16, 3.17, 3.17, 3.21]}, "next_atom_beyond_those_A": 3.87, "Voronoi_volume_A3": 16.1}, "nearest_atom_to_that_site_now_A": 2.56, "Ti_to_that_A": 2.56, "over_the_lowest_form_eV": {"r²SCAN": 0.01}}, {"form": "E", "Ti": {"height_A": 0.94, "neighbours_A": {"W": [2.74, 2.75, 2.78, 2.78, 2.79, 2.79, 2.91, 3.08, 3.09, 3.23, 3.24, 3.24]}, "next_atom_beyond_those_A": 3.6, "Voronoi_volume_A3": 18.7, "from_the_nearest_W_site_A": 0.22, "Bader_charge_e": 1.27}, "emptiest_W_site_before_it_was_emptied": {"height_A": 1.27, "neighbours_A": {"W": [2.72, 2.72, 2.72, 2.73, 2.74, 2.74, 2.76, 2.8, 3.15, 3.16, 3.17, 3.17, 3.21]}, "next_atom_beyond_those_A": 3.87, "Voronoi_volume_A3": 16.2}, "nearest_atom_to_that_site_now_A": 2.52, "Ti_to_that_A": 2.52, "over_the_lowest_form_eV": {"r²SCAN": 0.03}}, {"form": "F", "Ti": {"height_A": 1.25, "neighbours_A": {"W": [2.68, 2.68, 2.69, 2.82, 2.85, 2.89, 2.98, 3.01, 3.05, 3.07, 3.28, 3.28]}, "next_atom_beyond_those_A": 3.59, "Voronoi_volume_A3": 18.3, "from_the_nearest_W_site_A": 0.24, "Bader_charge_e": 1.28}, "emptiest_W_site_before_it_was_emptied": {"height_A": 1.27, "neighbours_A": {"W": [2.72, 2.72, 2.72, 2.73, 2.74, 2.74, 2.76, 2.8, 3.15, 3.16, 3.17, 3.17, 3.21]}, "next_atom_beyond_those_A": 3.87, "Voronoi_volume_A3": 16.2}, "nearest_atom_to_that_site_now_A": 2.51, "Ti_to_that_A": 2.51, "over_the_lowest_form_eV": {"r²SCAN": 0.03}}, {"form": "G", "Ti": {"height_A": 0.94, "neighbours_A": {"W": [2.74, 2.75, 2.78, 2.78, 2.79, 2.79, 2.91, 3.08, 3.09, 3.23, 3.24, 3.24]}, "next_atom_beyond_those_A": 3.61, "Voronoi_volume_A3": 18.7, "from_the_nearest_W_site_A": 0.22, "Bader_charge_e": 1.27}, "emptiest_W_site_before_it_was_emptied": {"height_A": 1.27, "neighbours_A": {"W": [2.72, 2.72, 2.72, 2.73, 2.74, 2.74, 2.76, 2.8, 3.15, 3.16, 3.17, 3.17, 3.21]}, "next_atom_beyond_those_A": 3.87, "Voronoi_volume_A3": 16.2}, "nearest_atom_to_that_site_now_A": 2.52, "Ti_to_that_A": 2.52, "over_the_lowest_form_eV": {"r²SCAN": 0.03}}, {"form": "H", "Ti": {"height_A": 3.46, "neighbours_A": {"W": [2.73, 2.74, 2.75, 2.76, 2.76, 2.76, 2.76, 2.8, 3.14, 3.14, 3.15, 3.16, 3.16, 3.18]}, "next_atom_beyond_those_A": 4.45, "Voronoi_volume_A3": 16.0, "from_the_nearest_W_site_A": 0.05, "Bader_charge_e": 1.28}, "emptiest_W_site_before_it_was_emptied": {"height_A": 1.12, "neighbours_A": {"W": [2.72, 2.72, 2.72, 2.73, 2.74, 2.74, 2.76, 2.8, 3.15, 3.16, 3.17, 3.17, 3.21]}, "next_atom_beyond_those_A": 3.87, "Voronoi_volume_A3": 16.1}, "nearest_atom_to_that_site_now_A": 2.59, "Ti_to_that_A": 5.26, "over_the_lowest_form_eV": {"r²SCAN": 0.04}}, {"form": "I", "Ti": {"height_A": 1.1, "neighbours_A": {"W": [2.7, 2.72, 2.75, 2.75, 2.76, 2.79, 2.86, 3.08, 3.1, 3.19, 3.21, 3.28]}, "next_atom_beyond_those_A": 3.65, "Voronoi_volume_A3": 18.1, "from_the_nearest_W_site_A": 0.11, "Bader_charge_e": 1.27}, "emptiest_W_site_before_it_was_emptied": {"height_A": 1.12, "neighbours_A": {"W": [2.72, 2.72, 2.72, 2.73, 2.74, 2.74, 2.76, 2.8, 3.15, 3.16, 3.17, 3.17, 3.21]}, "next_atom_beyond_those_A": 3.87, "Voronoi_volume_A3": 16.1}, "nearest_atom_to_that_site_now_A": 2.59, "Ti_to_that_A": 2.64, "over_the_lowest_form_eV": {"r²SCAN": 0.08}}, {"form": "J", "Ti": {"height_A": 1.26, "neighbours_A": {"W": [2.7, 2.7, 2.72, 2.74, 2.76, 2.79, 2.79, 2.85, 3.1, 3.13, 3.13, 3.17, 3.17]}, "next_atom_beyond_those_A": 3.92, "Voronoi_volume_A3": 16.2, "from_the_nearest_W_site_A": 0.08, "Bader_charge_e": 1.24}, "emptiest_W_site_before_it_was_emptied": {"height_A": 1.12, "neighbours_A": {"W": [2.72, 2.72, 2.72, 2.73, 2.74, 2.74, 2.76, 2.8, 3.15, 3.16, 3.17, 3.17, 3.21]}, "next_atom_beyond_those_A": 3.87, "Voronoi_volume_A3": 16.1}, "nearest_atom_to_that_site_now_A": 2.59, "Ti_to_that_A": 3.79, "over_the_lowest_form_eV": {"r²SCAN": 0.17}}, {"form": "K", "Ti": {"height_A": 1.06, "neighbours_A": {"W": [2.67, 2.67, 2.69, 2.69, 2.79, 2.87, 2.89, 2.93, 2.97, 2.98, 3.01, 3.29, 3.46]}, "next_atom_beyond_those_A": 4.16, "Voronoi_volume_A3": 16.2, "from_the_nearest_W_site_A": 0.34, "Bader_charge_e": 1.24}, "emptiest_W_site_before_it_was_emptied": {"height_A": 1.12, "neighbours_A": {"W": [2.72, 2.72, 2.72, 2.73, 2.74, 2.74, 2.76, 2.8, 3.15, 3.16, 3.17, 3.17, 3.21]}, "next_atom_beyond_those_A": 3.87, "Voronoi_volume_A3": 16.1}, "nearest_atom_to_that_site_now_A": 1.67, "Ti_to_that_A": 3.41, "host_atoms_well_off_their_sites": 1, "over_the_lowest_form_eV": {"r²SCAN": 0.8}}], "lowest_form_over_the_lowest_state_of_Ti_here_eV": {"r²SCAN": 3.05, "PBEsol": 3.07, "RPBE": 2.81}, "main_hops": [{"hop": 1, "between_forms": ["B", "I"], "atoms_that_move_A": [["Ti", 2.4]], "Ti_at_the_top": {"height_A": 1.03, "neighbours_A": {"W": [2.67, 2.67, 2.69, 2.8, 2.81, 2.85, 3.01, 3.12, 3.17]}, "next_atom_beyond_those_A": 3.57, "Voronoi_volume_A3": 19.6, "Bader_charge_e": 1.26}, "top_over_its_two_ends_eV": {"r²SCAN": [0.76, 0.68]}, "top_over_the_lowest_form_eV": {"r²SCAN": 0.76}}, {"hop": 2, "between_forms": ["C", "E"], "atoms_that_move_A": [["Ti", 2.31]], "Ti_at_the_top": {"height_A": 0.08, "neighbours_A": {"W": [2.62, 2.63, 2.84, 2.84, 2.93, 2.94, 3.17, 3.17]}, "next_atom_beyond_those_A": 3.42, "Voronoi_volume_A3": 20.5, "Bader_charge_e": 1.28}, "top_over_its_two_ends_eV": {"r²SCAN": [0.99, 0.97]}, "top_over_the_lowest_form_eV": {"r²SCAN": 1.0}}, {"hop": 3, "between_forms": ["one that isn't listed", "D"], "atoms_that_move_A": [["W", 2.67]], "W_at_the_top": {"height_A": 1.02, "neighbours_A": {"W": [2.65, 2.67, 2.67, 2.85, 2.85, 2.85, 2.99, 3.11], "Ti": [2.98]}, "next_atom_beyond_those_A": 3.5, "Voronoi_volume_A3": 19.1, "Bader_charge_e": -0.02}, "top_over_the_lowest_form_eV": {"r²SCAN": 1.34}}, {"hop": 4, "between_forms": ["I", "one that isn't listed"], "atoms_that_move_A": [["W", 2.58]], "W_at_the_top": {"height_A": 1.06, "neighbours_A": {"W": [2.64, 2.67, 2.68, 2.74, 2.75], "Ti": [2.76]}, "next_atom_beyond_those_A": 3.16, "Voronoi_volume_A3": 19.4, "Bader_charge_e": -0.04}, "top_over_the_lowest_form_eV": {"r²SCAN": 1.39}}, {"hop": 5, "between_forms": ["D", "K"], "atoms_that_move_A": [["W", 1.58]], "W_at_the_top": {"height_A": 1.03, "neighbours_A": {"W": [2.64, 2.66, 2.67, 2.84, 2.85, 3.01, 3.01, 3.13], "Ti": [2.82]}, "next_atom_beyond_those_A": 3.53, "Voronoi_volume_A3": 19.2, "Bader_charge_e": -0.05}, "top_over_its_two_ends_eV": {"r²SCAN": [1.4, 0.61]}, "top_over_the_lowest_form_eV": {"r²SCAN": 1.41}}, {"hop": 6, "between_forms": ["A", "one that isn't listed"], "atoms_that_move_A": [["W", 2.45]], "W_at_the_top": {"height_A": 0.13, "neighbours_A": {"W": [2.64, 2.65, 2.77, 2.79, 2.81, 2.89, 3.24, 3.29], "Ti": [3.05]}, "next_atom_beyond_those_A": 3.43, "Voronoi_volume_A3": 19.9, "Bader_charge_e": 0.05}, "top_over_the_lowest_form_eV": {"r²SCAN": 1.73}}, {"hop": 7, "between_forms": ["B", "one that isn't listed"], "atoms_that_move_A": [["W", 2.45]], "W_at_the_top": {"height_A": 0.15, "neighbours_A": {"W": [2.64, 2.64, 2.77, 2.79, 2.81, 2.9, 3.23, 3.28], "Ti": [3.05]}, "next_atom_beyond_those_A": 3.44, "Voronoi_volume_A3": 19.9, "Bader_charge_e": 0.05}, "top_over_the_lowest_form_eV": {"r²SCAN": 1.74}}, {"hop": 8, "between_forms": ["one that isn't listed", "one that isn't listed"], "atoms_that_move_A": [["W", 2.45]], "W_at_the_top": {"height_A": 0.31, "neighbours_A": {"W": [2.64, 2.64, 2.77, 2.79, 2.8, 2.91, 3.22, 3.28], "Ti": [3.05]}, "next_atom_beyond_those_A": 3.44, "Voronoi_volume_A3": 20.0, "Bader_charge_e": 0.05}, "top_over_the_lowest_form_eV": {"r²SCAN": 1.75}}, {"hop": 9, "between_forms": ["F", "J"], "atoms_that_move_A": [["W", 2.45]], "W_at_the_top": {"height_A": 0.3, "neighbours_A": {"W": [2.64, 2.65, 2.77, 2.79, 2.8, 2.9, 3.22, 3.29], "Ti": [3.06]}, "next_atom_beyond_those_A": 3.43, "Voronoi_volume_A3": 20.0, "Bader_charge_e": 0.05}, "top_over_its_two_ends_eV": {"r²SCAN": [1.72, 1.57]}, "top_over_the_lowest_form_eV": {"r²SCAN": 1.75}}], "lowest_route_along_[1-12]": {"hops_in_a_repeat": 20, "repeat_A": {"[1-12]": 7.76, "[1-1-1]": 0.0}, "highest_hop": 9, "migration_barrier_eV": {"r²SCAN": 1.75, "PBEsol": 1.59, "RPBE": 1.55}}, "lowest_route_along_[1-1-1]": {"hops_in_a_repeat": 6, "repeat_A": {"[1-12]": 0.0, "[1-1-1]": 2.74}, "highest_hop": 5, "migration_barrier_eV": {"r²SCAN": 1.41, "PBEsol": 1.33, "RPBE": 1.28}}}, {"defect": "Ti as an interstitial, or on a site beside an interstitial W atom", "not_calculated": "The learned potential put this defect's forms, and any routes that it found, over 1 eV above another's."}], "result": {"in the perfect crystal": {"carried_in_r²SCAN_by": "Ti in place of W, with one W vacancy", "activation_energy_eV": {"r²SCAN": 5.57, "PBEsol": 5.29, "RPBE": 4.98}}, "along [1-12]": {"carried_in_r²SCAN_by": "Ti in place of W, with one W vacancy", "activation_energy_eV": {"r²SCAN": 4.8, "PBEsol": 4.66, "RPBE": 4.36}}, "along [1-1-1]": {"carried_in_r²SCAN_by": "Ti in place of W, with one W vacancy", "activation_energy_eV": {"r²SCAN": 4.46, "PBEsol": 4.4, "RPBE": 4.09}}, "segregation_energy_eV_negative_if_bound": {"r²SCAN": 0.17, "PBEsol": 0.16, "RPBE": 0.16}, "easiest_top_over_the_lowest_state_in_the_perfect_crystal_eV": {"r²SCAN": 4.63, "PBEsol": 4.56, "RPBE": 4.26}, "easiest_direction_less_the_perfect_crystal_eV": {"r²SCAN": -1.11, "PBEsol": -0.89, "RPBE": -0.89}, "agreement": "The methods agree on the sign. In r²SCAN, PBEsol and RPBE the activation energy is lower along the boundary. They span 0.22 eV, or 20% of the largest.", "with_the_segregation_energy_counted": {"about": "That difference plus the segregation energy is the change in the activation energy of the flux of Ti, while it's dilute and in equilibrium with the perfect crystal. A strongly bound one soon fills its sites, and then gains less.", "easiest_direction_less_the_perfect_crystal_eV": {"r²SCAN": -0.95, "PBEsol": -0.73, "RPBE": -0.72}, "agreement": "The methods agree on the sign. In r²SCAN, PBEsol and RPBE that flux has a lower activation energy along the boundary. They span 0.23 eV, or 24% of the largest."}, "log10_rates": {"about": "The common logarithm of (kT/h) exp(−E/kT), per second, with that activation energy as E. The prefactor is assumed, and entropies and correlation are left out, so it may be off by a few powers of ten.", "at_100_C": {"easiest direction": {"r²SCAN": -47.3, "PBEsol": -46.5, "RPBE": -42.3, "spread": 5.0}, "perfect crystal": {"r²SCAN": -62.3, "PBEsol": -58.6, "RPBE": -54.4, "spread": 7.9}}, "at_400_C": {"easiest direction": {"r²SCAN": -20.2, "PBEsol": -19.8, "RPBE": -17.5, "spread": 2.7}, "perfect crystal": {"r²SCAN": -28.6, "PBEsol": -26.5, "RPBE": -24.1, "spread": 4.5}}}}, "structures": {"of": "Ti in place of W, with one W vacancy, at the boundary, relaxed in r²SCAN", "cell_A": [[7.7624, 5.4888, 0.0], [-7.7624, 5.4888, 0.0], [3.8812, 0.0, 29.2921]], "boundary_at_z_A": 14.65, "symbols": "W W W W W W W W W W W W W W W W W W W W W W W W W W W W W W W W W W W W W W W W W W W W W W W W W W W W W W W W W W W W W W W W W W W W W W W W W W W W W W W W W W W W W W W W W W W W W W W W W W W W W W W W W W W W W W W W W W W W W W W W W W W W W W W W W W W W W W W W W W W W W W W W W W W W W W W W W W Ti", "lowest_form_A": [[10.36, 1.82, 26.9], [5.17, 0.93, 26.9], [7.76, 0.0, 26.98], [3.88, 0.0, 29.22], [6.48, 0.93, 29.29], [9.05, 1.82, 29.29], [10.36, 4.56, 26.9], [5.17, 3.67, 26.9], [7.76, 2.74, 26.98], [3.88, 2.74, 29.22], [6.48, 3.67, 29.29], [9.05, 4.56, 29.29], [10.36, 7.31, 26.9], [5.17, 6.42, 26.9], [7.76, 5.49, 26.98], [3.88, 5.49, 29.22], [6.48, 6.42, 29.29], [9.05, 7.31, 29.29], [10.36, 10.05, 26.9], [5.17, 9.16, 26.9], [7.76, 8.23, 26.98], [3.88, 8.23, 29.22], [6.48, 9.16, 29.29], [9.05, 10.05, 29.29], [1.29, 1.83, 2.21], [6.48, 0.91, 2.21], [3.88, -0.0, 2.23], [7.77, -0.0, 4.45], [5.18, 1.83, 4.46], [2.59, 0.92, 4.46], [6.48, 0.91, 6.7], [1.3, 1.83, 6.7], [3.89, -0.0, 6.7], [2.6, 0.91, 8.94], [5.19, 1.82, 8.94], [7.77, -0.0, 8.95], [3.91, -0.0, 11.19], [6.49, 0.91, 11.2], [9.07, 1.82, 11.17], [5.18, 1.83, 13.4], [2.62, 0.91, 13.39], [7.79, -0.0, 13.48], [3.85, 0.0, 15.67], [9.06, 0.89, 15.77], [2.57, 1.83, 17.96], [5.15, 0.89, 17.98], [7.74, 0.02, 17.97], [3.87, 0.0, 20.19], [6.46, 1.83, 20.21], [9.05, 0.91, 20.2], [5.17, 0.92, 22.45], [10.34, 1.83, 22.44], [7.76, 0.0, 22.45], [3.88, -0.0, 24.67], [9.05, 0.92, 24.69], [6.47, 1.83, 24.69], [1.3, 4.57, 2.21], [6.48, 3.66, 2.21], [3.88, 2.74, 2.23], [7.77, 2.74, 4.45], [5.18, 4.57, 4.46], [2.59, 3.66, 4.46], [6.48, 3.66, 6.7], [1.3, 4.57, 6.7], [3.89, 2.74, 6.7], [2.6, 3.66, 8.94], [5.19, 4.57, 8.94], [7.78, 2.74, 8.94], [3.9, 2.74, 11.18], [6.49, 3.66, 11.17], [9.07, 4.57, 11.18], [5.17, 4.56, 13.38], [2.6, 3.67, 13.4], [7.79, 2.73, 13.45], [3.85, 2.73, 15.69], [9.01, 3.65, 15.76], [6.47, 4.57, 15.75], [2.58, 4.57, 17.96], [5.17, 3.65, 17.94], [7.75, 2.73, 17.98], [3.87, 2.75, 20.2], [6.46, 4.57, 20.2], [9.05, 3.66, 20.19], [5.17, 3.66, 22.44], [10.34, 4.57, 22.44], [7.76, 2.74, 22.45], [3.88, 2.74, 24.67], [9.05, 3.66, 24.69], [6.47, 4.57, 24.69], [1.3, 7.32, 2.21], [6.48, 6.4, 2.21], [3.88, 5.49, 2.23], [7.77, 5.49, 4.45], [5.18, 7.32, 4.45], [2.59, 6.4, 4.46], [6.48, 6.4, 6.7], [1.3, 7.32, 6.7], [3.89, 5.49, 6.7], [2.6, 6.4, 8.94], [5.19, 7.31, 8.94], [7.78, 5.49, 8.94], [3.89, 5.48, 11.16], [6.49, 6.4, 11.17], [9.07, 7.31, 11.18], [5.18, 7.3, 13.39], [2.62, 6.42, 13.37], [7.78, 5.47, 13.44], [3.87, 5.48, 15.68], [9.02, 6.42, 15.76], [6.47, 7.33, 15.76], [2.59, 7.32, 17.96], [5.16, 6.41, 17.96], [7.75, 5.48, 17.97], [3.88, 5.48, 20.19], [6.46, 7.32, 20.2], [9.04, 6.41, 20.2], [5.17, 6.41, 22.44], [10.34, 7.32, 22.44], [7.76, 5.49, 22.44], [3.88, 5.49, 24.67], [9.05, 6.4, 24.69], [6.47, 7.32, 24.69], [1.3, 10.06, 2.21], [6.48, 9.15, 2.21], [3.88, 8.23, 2.23], [7.77, 8.23, 4.45], [5.18, 10.06, 4.46], [2.59, 9.15, 4.46], [6.48, 9.14, 6.7], [1.3, 10.06, 6.7], [3.89, 8.23, 6.7], [2.6, 9.15, 8.94], [5.2, 10.06, 8.95], [7.78, 8.23, 8.95], [3.91, 8.24, 11.17], [6.48, 9.15, 11.2], [9.06, 10.05, 11.19], [5.23, 10.04, 13.5], [2.62, 9.16, 13.38], [7.79, 8.21, 13.46], [3.88, 8.24, 15.7], [8.98, 9.18, 15.75], [2.58, 10.05, 17.96], [5.18, 9.17, 17.91], [7.73, 8.26, 17.96], [3.88, 8.24, 20.19], [6.46, 10.06, 20.2], [9.05, 9.14, 20.21], [5.17, 9.15, 22.44], [10.34, 10.06, 22.44], [7.76, 8.23, 22.45], [3.88, 8.23, 24.67], [9.05, 9.15, 24.69], [6.47, 10.06, 24.69], [6.46, 1.58, 15.75]], "top_of_the_easiest_route_A": [[10.36, 1.82, 26.9], [5.17, 0.93, 26.9], [7.76, 0.0, 26.98], [3.88, 0.0, 29.22], [6.48, 0.93, 29.29], [9.05, 1.82, 29.29], [10.36, 4.56, 26.9], [5.17, 3.67, 26.9], [7.76, 2.74, 26.98], [3.88, 2.74, 29.22], [6.48, 3.67, 29.29], [9.05, 4.56, 29.29], [10.36, 7.31, 26.9], [5.17, 6.42, 26.9], [7.76, 5.49, 26.98], [3.88, 5.49, 29.22], [6.48, 6.42, 29.29], [9.05, 7.31, 29.29], [10.36, 10.05, 26.9], [5.17, 9.16, 26.9], [7.76, 8.23, 26.98], [3.88, 8.23, 29.22], [6.48, 9.16, 29.29], [9.05, 10.05, 29.29], [1.3, 1.8, 2.21], [6.48, 0.88, 2.21], [3.89, -0.03, 2.23], [7.77, -0.06, 4.45], [5.18, 1.76, 4.46], [2.59, 0.85, 4.46], [6.48, 0.82, 6.7], [1.3, 1.74, 6.7], [3.89, -0.09, 6.7], [2.61, 0.79, 8.94], [5.19, 1.71, 8.95], [7.78, -0.12, 8.94], [3.91, -0.15, 11.18], [6.48, 0.76, 11.2], [9.06, 1.68, 11.19], [5.22, 1.64, 13.47], [2.62, 0.74, 13.38], [7.8, -0.2, 13.39], [3.84, 0.05, 15.7], [2.6, 1.95, 17.95], [5.16, 1.03, 17.98], [7.78, 0.16, 18.01], [3.88, 0.09, 20.2], [6.47, 1.93, 20.2], [9.07, 1.0, 20.2], [5.18, 0.98, 22.44], [10.35, 1.89, 22.44], [7.76, 0.06, 22.45], [3.88, 0.03, 24.68], [9.05, 0.95, 24.69], [6.47, 1.86, 24.69], [1.3, 4.54, 2.21], [6.48, 3.63, 2.21], [3.89, 2.71, 2.23], [7.77, 2.68, 4.45], [5.18, 4.51, 4.46], [2.59, 3.6, 4.46], [6.48, 3.56, 6.7], [1.3, 4.48, 6.7], [3.89, 2.65, 6.7], [2.61, 3.54, 8.94], [5.19, 4.45, 8.94], [7.78, 2.62, 8.95], [3.91, 2.59, 11.18], [6.5, 3.5, 11.2], [9.07, 4.42, 11.19], [5.2, 4.37, 13.39], [2.63, 3.47, 13.43], [7.76, 2.56, 13.51], [3.98, 2.74, 15.69], [9.04, 3.92, 15.75], [6.48, 4.73, 15.76], [2.6, 4.7, 17.93], [5.2, 3.76, 17.95], [7.75, 2.84, 17.92], [3.88, 2.84, 20.2], [6.47, 4.67, 20.2], [9.05, 3.75, 20.19], [5.18, 3.72, 22.44], [10.35, 4.63, 22.44], [7.76, 2.81, 22.44], [3.88, 2.78, 24.67], [9.06, 3.69, 24.69], [6.47, 4.61, 24.69], [1.3, 7.28, 2.21], [6.48, 6.37, 2.21], [3.89, 5.46, 2.23], [7.77, 5.43, 4.45], [5.18, 7.25, 4.46], [2.59, 6.34, 4.46], [6.48, 6.31, 6.7], [1.3, 7.23, 6.7], [3.89, 5.4, 6.7], [2.6, 6.28, 8.94], [5.19, 7.19, 8.94], [7.78, 5.36, 8.94], [3.9, 5.34, 11.18], [6.49, 6.25, 11.17], [9.08, 7.17, 11.18], [5.2, 7.12, 13.4], [2.62, 6.21, 13.41], [7.78, 5.33, 13.42], [3.94, 5.54, 15.7], [9.05, 6.64, 15.73], [6.49, 7.48, 15.74], [2.6, 7.45, 17.97], [5.18, 6.53, 17.96], [7.76, 5.62, 17.97], [3.89, 5.58, 20.19], [6.47, 7.42, 20.2], [9.05, 6.51, 20.19], [5.18, 6.47, 22.44], [10.35, 7.38, 22.44], [7.76, 5.55, 22.44], [3.88, 5.52, 24.67], [9.05, 6.44, 24.69], [6.47, 7.35, 24.69], [1.3, 10.03, 2.21], [6.48, 9.12, 2.21], [3.89, 8.2, 2.23], [7.77, 8.17, 4.45], [5.18, 10.0, 4.46], [2.59, 9.09, 4.46], [6.48, 9.05, 6.7], [1.3, 9.97, 6.7], [3.89, 8.14, 6.7], [2.6, 9.03, 8.94], [5.19, 9.94, 8.95], [7.78, 8.11, 8.94], [3.9, 8.08, 11.18], [6.48, 8.99, 11.17], [9.08, 9.91, 11.17], [5.2, 9.85, 13.43], [2.6, 8.96, 13.41], [7.8, 8.06, 13.4], [3.9, 8.3, 15.72], [9.04, 9.39, 15.73], [6.5, 11.01, 15.67], [2.58, 10.18, 17.98], [5.19, 9.29, 17.94], [7.76, 8.4, 17.93], [3.88, 8.32, 20.19], [6.47, 10.15, 20.2], [9.06, 9.24, 20.2], [5.18, 9.21, 22.44], [10.35, 10.12, 22.44], [7.76, 8.3, 22.45], [3.88, 8.26, 24.67], [9.05, 9.18, 24.69], [6.47, 10.1, 24.69], [9.06, 1.21, 15.72]]}, "run_times": ["search for forms and paths on the learned potential PET-MAD, 16 runs (127 to 156 atoms): 1 to 1,640 s each on 8 vCPUs (AMD EPYC, AMD EPYC 9755, Intel Xeon).", "search for forms and paths on the learned potential PET-MAD, 2 runs (155 to 157 atoms): 3,059 to 9,196 s each on 16 vCPUs (AMD EPYC 9755).", "force constants on the learned potential PET-MAD, from which DFT's optimiser starts, 19 runs (155 to 156 atoms): 52 to 312 s each on 8 vCPUs (AMD EPYC 9755).", "r²SCAN relaxations of forms, paths and saddles in the DFT code, 21 runs (155 to 156 atoms): 14 to 99 s each on one H100.", "r²SCAN single point, with a search for lower electronic states, in the DFT code, 25 runs (128 to 156 atoms): 41 to 65 s each on one H100.", "PBEsol stresses of the perfect crystal, for its lattice, in the DFT code (1 atoms): 4 s on 16 vCPUs (AMD EPYC).", "PBEsol single point, with a search for lower electronic states, in the DFT code, 8 runs (155 to 156 atoms): 27 to 41 s each on one H100.", "RPBE stresses of the perfect crystal, for its lattice, in the DFT code (1 atoms): 5 s on 16 vCPUs (AMD EPYC).", "RPBE single point, with a search for lower electronic states, in the DFT code, 8 runs (155 to 156 atoms): 24 to 29 s each on one H100.", "PBEsol single point, with a search for lower electronic states, in the DFT code, 2 runs (128 to 156 atoms): 88 to 449 s each on 16 vCPUs (AMD EPYC).", "RPBE single point, with a search for lower electronic states, in the DFT code, 2 runs (128 to 156 atoms): 81 to 532 s each on 16 vCPUs (AMD EPYC, Intel Xeon).", "r²SCAN relaxations of forms, paths and saddles in the DFT code, 5 runs (127 to 128 atoms): 152 to 631 s each on 8 vCPUs (AMD EPYC).", "PBEsol single point, with a search for lower electronic states, in the DFT code, 4 runs (127 to 128 atoms): 13 to 20 s each on one H200.", "RPBE single point, with a search for lower electronic states, in the DFT code, 4 runs (127 to 128 atoms): 18 to 21 s each on one H200.", "r²SCAN single point, with a search for lower electronic states, in the DFT code, 7 runs (127 to 128 atoms): 248 to 293 s each on 16 vCPUs (AMD EPYC)."]}